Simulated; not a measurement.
{"material": "In(101) on TiO₂-ended SrTiO₃(001) (cubic perovskite structure)", "family": "metal films on oxides and halides", "design": {"metal": "In(101)", "substrate": "SrTiO3(001):TiO2"}, "interface": "In(101) on TiO₂-ended SrTiO₃(001) (cubic perovskite structure)", "metal_structure": "body-centred tetragonal", "model": "A clean film on a clean face, at 0 K. It is strained to a common cell with at least six of its atoms to a layer, and never to a smaller one or a multiple of that, even where the two lattices match, so it usually meets the face at many different sites. The work of adhesion is the work to part them, or twice the metal's surface energy if that is less. The contact angle follows from it by the Young–Dupré equation.", "method": "r²SCAN+rVV10 with PAW at 450 eV, in the DFT code. The learned potential PET-MAD searched for the face's reconstruction and the film's placing, and DFT relaxed the lowest that it found, with the ceramic's lower half held and the film's outer layers rigid. There is no dipole correction. Each material's crystal and surface energy, and an insulator's band edges, were calculated once beforehand, and aren't among this design's timed runs.", "check_against_measurements": {"summary": "The work of adhesion was compared with published wetting, mostly read at second hand (Harding 1970, Ogino 1973, Li 1992, Gladkikh 2015, and others). Nearly all is of liquid drops, whose works were divided by 0.78, the median ratio of the liquids' measured tensions to the calculated surface energies. On 46 pairs, changes were 0.73 J/m² off, against 0.84 for predicting none, but changes of substrate alone were no better than predicting none, and Fe, Co and Ni on silica came out about 1 J/m² too low. So the least change is supported only for a change of metal. A single contact angle, fitted to all pairs, does better, at 0.60. Pairs that reacted in the laboratory were left out, though some are allowed here, such as Ti on MgO. The angle was not scored, and the height and the barrier are unchecked. Three pairs that were found later, on Y₂O₃ and BaTiO₃, were missed by 0.4 to 0.6 J/m², and leave those figures nearly as they are. Only 16 of the listed crystals were compared, so the rest are unchecked, as are films of Sb, Bi and compounds.", "properties": {"work of adhesion": {"bar": "missed, with an error in a change of 0.73 J/m² where at most 0.45 was allowed, and 73% of signs right where 80% were needed", "least_change_taken_as_resolved": "0.8 J/m²"}}, "failed": {"a work of adhesion's change between two substrates": "an error in a change of 0.68 J/m², against a bar of 0.45 and 0.60 for predicting no change"}}, "warnings": ["A barrier below about 1 eV may be no barrier at all, since r²SCAN's Fermi level stops near its own conduction edge, which lies up to 0.8 eV below HSE06's.", "There is no Hubbard U, and no spin unless the metal is a magnet, so electrons that pass to the oxide's cations are poorly described."], "work_of_adhesion_J_per_m2": 0.7, "work_to_part_J_per_m2": 0.7, "work_to_part_before_sides_relax_J_per_m2": 0.95, "work_to_part_by_PET_MAD_J_per_m2": 0.41, "contact_angle_degrees": 69, "metal_surface_energy_J_per_m2": 0.52, "ceramic_surface_energy_mean_of_both_faces_J_per_m2": 1.43, "first_layer_above_highest_ceramic_atom_angstrom": 2.55, "first_layer_to_nearest_ceramic_atom": {"In–Sr": {"least_angstrom": 4.74, "mean_angstrom": 4.87}, "In–O": {"least_angstrom": 2.35, "mean_angstrom": 2.73}, "In–Ti": {"least_angstrom": 3.17, "mean_angstrom": 3.27}}, "in_the_top_angstrom_of_a_cell_of_the_bare_face": "2 O and 1 Ti", "area_angstrom2": 75.9, "film_principal_strains": [0.0471, -0.0457], "angle_as_laid_between_film_shortest_in_plane_bond_and_face_shortest_repeat_degrees": 18.4, "k_mesh": [3, 3, 1], "electron_barrier_with_HSE06_edges_eV": 0.13, "ceramic_HSE06_gap_on_its_mesh_eV": 3.36, "barrier_range_over_the_middle_atoms_eV": 0.38, "barrier_definition": "The bulk's HSE06 conduction edge, lined up on the electrostatic potential at the slab's middle atoms, less the slab's r²SCAN+rVV10 Fermi level. The range is the span of those atoms' line-ups. That span is between single sites of a thin, relaxed slab, and isn't the mean's error. In 173 test designs the innermost atoms alone moved the mean by at most about 0.25 eV.", "bulk_HSE06_and_r2SCAN_edges_seconds_on_16_CPUs": 19, "structure_relaxed_by_PET_MAD": {"cell_angstrom": [[3.897, 7.794, 0.0], [-7.794, 3.897, 0.0], [0.0, 0.0, 31.756]], "elements": ["Sr", "Sr", "Sr", "Sr", "Sr", "O", "O", "O", "O", "O", "Ti", "Ti", "Ti", "Ti", "Ti", "O", "O", "O", "O", "O", "O", "O", "O", "O", "O", "Sr", "Sr", "Sr", "Sr", "Sr", "O", "O", "O", "O", "O", "Ti", "Ti", "Ti", "Ti", "Ti", "O", "O", "O", "O", "O", "O", "O", "O", "O", "O", "Sr", "Sr", "Sr", "Sr", "Sr", "O", "O", "O", "O", "O", "Ti", "Ti", "Ti", "Ti", "Ti", "O", "O", "O", "O", "O", "O", "O", "O", "O", "O", "In", "In", "In", "In", "In", "In", "In", "In", "In", "In", "In", "In", "In", "In", "In", "In", "In", "In", "In", "In", "In", "In", "In", "In", "In", "In", "In", "In", "In", "In", "In", "In"], "positions_angstrom": [[-3.896, 3.898, 5.688], [-3.896, 7.795, 5.688], [-7.793, 3.898, 5.688], [0.001, 3.898, 5.688], [0.001, 7.795, 5.688], [-1.949, 5.846, 5.5], [-1.949, 9.743, 5.5], [-5.846, 5.846, 5.5], [1.948, 5.846, 5.5], [-1.949, 1.948, 5.5], [-1.947, 5.846, 7.4], [-1.947, 9.743, 7.4], [-5.844, 5.846, 7.4], [1.95, 5.846, 7.4], [-1.947, 1.949, 7.4], [-3.897, 5.846, 7.446], [-3.897, 9.743, 7.446], [0.0, 1.949, 7.446], [0.0, 5.846, 7.446], [-3.897, 1.949, 7.446], [-1.947, 3.897, 7.447], [-1.947, 7.794, 7.447], [-5.844, 3.897, 7.447], [-5.844, 7.794, 7.447], [1.95, 7.794, 7.447], [-3.897, 3.897, 9.417], [-3.897, 7.794, 9.417], [0.0, 0.0, 9.417], [0.0, 3.897, 9.417], [0.0, 7.794, 9.417], [-1.949, 5.846, 9.417], [-1.949, 9.743, 9.417], [-5.846, 5.846, 9.417], [1.948, 5.846, 9.417], [-1.949, 1.948, 9.417], [-1.954, 5.83, 11.315], [-1.962, 9.745, 11.311], [-5.859, 5.833, 11.313], [1.938, 5.838, 11.305], [-1.966, 1.95, 11.318], [-3.877, 5.856, 11.406], [-3.896, 9.744, 11.365], [0.006, 1.95, 11.389], [0.017, 5.856, 11.361], [-3.903, 1.944, 11.397], [-1.941, 3.904, 11.333], [-1.941, 7.8, 11.441], [-5.831, 3.898, 11.337], [1.954, 3.896, 11.396], [1.961, 7.802, 11.409], [-3.919, 3.889, 13.372], [-3.91, 7.771, 13.339], [-3.92, 11.69, 13.343], [-0.017, 3.873, 13.347], [-0.008, 7.765, 13.359], [-1.834, 5.751, 13.363], [-2.02, 9.867, 13.373], [-5.83, 5.774, 13.323], [1.964, 5.841, 13.355], [-1.962, 2.061, 13.33], [-2.038, 5.826, 15.198], [-1.941, 9.678, 15.197], [-5.934, 5.84, 15.162], [1.941, 5.788, 15.182], [-1.981, 1.873, 15.17], [-3.85, 5.888, 15.192], [-3.889, 9.753, 15.488], [0.015, 1.977, 15.187], [0.087, 5.93, 15.484], [-3.898, 1.95, 15.251], [-1.921, 3.929, 15.49], [-1.932, 7.823, 15.177], [-5.796, 3.961, 15.489], [1.964, 3.899, 15.235], [1.998, 7.841, 15.191], [-5.043, 12.427, 18.165], [-3.804, 17.892, 17.846], [-5.956, 15.454, 17.821], [-4.355, 20.868, 18.079], [-7.156, 18.284, 18.194], [-9.535, 15.836, 17.844], [-7.885, 21.243, 17.882], [-2.576, 15.045, 18.096], [-2.367, 18.303, 20.807], [-4.835, 15.832, 20.85], [-7.259, 13.44, 20.945], [-5.747, 18.766, 20.905], [-8.222, 16.358, 20.809], [-6.758, 21.677, 20.89], [-9.23, 19.285, 20.946], [-3.792, 12.931, 20.914], [-0.703, 18.844, 23.556], [-3.138, 16.408, 23.556], [-5.574, 13.973, 23.556], [-4.112, 19.331, 23.556], [-6.548, 16.896, 23.556], [-8.984, 14.46, 23.556], [-7.522, 19.818, 23.556], [-9.958, 17.383, 23.556], [-2.353, 19.918, 26.256], [-4.789, 17.482, 26.256], [-7.225, 15.046, 26.256], [-5.763, 20.405, 26.256], [-8.199, 17.969, 26.256], [-10.634, 15.534, 26.256], [-1.379, 16.995, 26.256], [-3.815, 14.559, 26.256]]}, "structure_relaxed_by_DFT": {"cell_angstrom": [[3.897, 7.794, 0.0], [-7.794, 3.897, 0.0], [0.0, 0.0, 31.756]], "elements": ["Sr", "Sr", "Sr", "Sr", "Sr", "O", "O", "O", "O", "O", "Ti", "Ti", "Ti", "Ti", "Ti", "O", "O", "O", "O", "O", "O", "O", "O", "O", "O", "Sr", "Sr", "Sr", "Sr", "Sr", "O", "O", "O", "O", "O", "Ti", "Ti", "Ti", "Ti", "Ti", "O", "O", "O", "O", "O", "O", "O", "O", "O", "O", "Sr", "Sr", "Sr", "Sr", "Sr", "O", "O", "O", "O", "O", "Ti", "Ti", "Ti", "Ti", "Ti", "O", "O", "O", "O", "O", "O", "O", "O", "O", "O", "In", "In", "In", "In", "In", "In", "In", "In", "In", "In", "In", "In", "In", "In", "In", "In", "In", "In", "In", "In", "In", "In", "In", "In", "In", "In", "In", "In", "In", "In", "In", "In"], "positions_angstrom": [[-3.896, 3.898, 5.688], [-3.896, 7.795, 5.688], [-7.793, 3.898, 5.688], [0.001, 3.898, 5.688], [0.001, 7.795, 5.688], [-1.949, 5.846, 5.5], [-1.949, 9.743, 5.5], [-5.846, 5.846, 5.5], [1.948, 5.846, 5.5], [-1.949, 1.948, 5.5], [-1.947, 5.846, 7.4], [-1.947, 9.743, 7.4], [-5.844, 5.846, 7.4], [1.95, 5.846, 7.4], [-1.947, 1.949, 7.4], [-3.897, 5.846, 7.446], [-3.897, 9.743, 7.446], [0.0, 1.949, 7.446], [0.0, 5.846, 7.446], [-3.897, 1.949, 7.446], [-1.947, 3.897, 7.447], [-1.947, 7.794, 7.447], [-5.844, 3.897, 7.447], [-5.844, 7.794, 7.447], [1.95, 7.794, 7.447], [-3.897, 3.897, 9.417], [-3.897, 7.794, 9.417], [0.0, 0.0, 9.417], [0.0, 3.897, 9.417], [0.0, 7.794, 9.417], [-1.949, 5.846, 9.417], [-1.949, 9.743, 9.417], [-5.846, 5.846, 9.417], [1.948, 5.846, 9.417], [-1.949, 1.948, 9.417], [-1.951, 5.834, 11.311], [-1.953, 9.745, 11.309], [-5.852, 5.837, 11.308], [1.944, 5.84, 11.304], [-1.956, 1.951, 11.312], [-3.884, 5.853, 11.399], [-3.897, 9.741, 11.367], [0.002, 1.948, 11.386], [0.011, 5.852, 11.363], [-3.902, 1.942, 11.388], [-1.947, 3.9, 11.334], [-1.946, 7.796, 11.432], [-5.838, 3.898, 11.338], [1.949, 3.894, 11.389], [1.956, 7.798, 11.405], [-3.907, 3.891, 13.374], [-3.908, 7.789, 13.342], [-3.899, 11.687, 13.346], [-0.017, 3.884, 13.355], [0.001, 7.772, 13.35], [-1.856, 5.752, 13.351], [-1.994, 9.855, 13.356], [-5.831, 5.783, 13.327], [1.966, 5.833, 13.348], [-1.962, 2.048, 13.329], [-2.02, 5.854, 15.173], [-1.926, 9.697, 15.177], [-5.9, 5.86, 15.153], [1.938, 5.816, 15.172], [-1.954, 1.884, 15.156], [-3.862, 5.887, 15.191], [-3.874, 9.733, 15.415], [0.016, 1.961, 15.183], [0.057, 5.908, 15.41], [-3.885, 1.932, 15.248], [-1.928, 3.918, 15.421], [-1.927, 7.808, 15.15], [-5.794, 3.93, 15.42], [1.953, 3.898, 15.23], [2.0, 7.817, 15.179], [-5.096, 12.343, 18.152], [-3.812, 17.87, 17.815], [-5.987, 15.434, 17.759], [-4.418, 20.81, 18.07], [-7.28, 18.224, 18.234], [-9.57, 15.796, 17.787], [-7.906, 21.17, 17.825], [-2.736, 14.989, 18.098], [-2.396, 18.321, 20.742], [-4.905, 15.838, 20.773], [-7.279, 13.492, 20.866], [-5.734, 18.779, 20.826], [-8.287, 16.371, 20.747], [-6.8, 21.681, 20.785], [-9.262, 19.325, 20.854], [-3.811, 12.946, 20.84], [-0.688, 18.862, 23.411], [-3.124, 16.427, 23.411], [-5.56, 13.991, 23.411], [-4.098, 19.35, 23.411], [-6.534, 16.914, 23.411], [-8.97, 14.478, 23.411], [-7.508, 19.837, 23.411], [-9.944, 17.401, 23.411], [-2.339, 19.936, 26.11], [-4.775, 17.5, 26.11], [-7.21, 15.065, 26.11], [-5.749, 20.423, 26.11], [-8.185, 17.987, 26.11], [-10.62, 15.552, 26.11], [-1.365, 17.013, 26.11], [-3.8, 14.578, 26.11]]}, "run_times": ["search of a film's placings with PET-MAD (107 atoms): 170 s on 16 vCPUs (AMD EPYC).", "r²SCAN+rVV10 relaxation of a slab, 5 runs (32 to 107 atoms): 34 to 409 s each on 16 vCPUs (AMD EPYC).", "r²SCAN+rVV10 levels of a slab (107 atoms): 56 s on 16 vCPUs (AMD EPYC)."]}